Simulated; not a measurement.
{"formula": "Rb4Ag3F10", "space_group": "I4/mmm", "property": "magnetic ground state among collinear orders", "method": {"name": "r²SCAN", "program": "dft", "known_error": "On oxides and halides that come out as metals without a U in our tests, it told rightly whether a magnet has a net moment or is an antiferromagnet in 25 of 44, and gave moments to 32 of 38 that have no magnetic order. Its competing phases and elements may have used any of our builds. Put on one zero, their energies agreed within 0.13 meV per atom in nine of ten, but about one magnetic run in fifty ended in another state."}, "notes": ["The moments are spins alone, and a site's is that within a sphere whose radius is about 0.4 of its atom's shortest bond.", "A label such as Ag1 counts that element's sites, in the structure's order.", "Without a U, r²SCAN can turn an insulating oxide or halide with moments into a metal.", "r²SCAN can give a metal moments that are too large, or that the real one lacks, and can choose the wrong order."], "caution": "Some of these results are doubtful; see the notes after them.", "values": {"magnetic_order": "ferrimagnetic", "kind_of_order_is_decided_in_this_method": false, "net_moment_μB_per_formula_unit": 0.67, "magnetisation_T": 0.026, "site_moments_μB": {"Ag1": -0.17, "Ag2": 0.27, "F1": -0.04, "F3": 0.06, "F4": 0.06}, "spin_polarisation_at_fermi_level_percent": -10, "list_of_orders": [{"order": "parallel spins (0.4 μB on only 2/3 of the Ag)", "energy_meV_per_magnetic_atom": 0}, {"order": "spins opposed in none of the Ag2–Ag2 pairs at 4.37 Å and all at 7.50 Å (0.3 μB on only 2/3 of the Ag)", "energy_meV_per_magnetic_atom": 0.0}, {"order": "spins opposed in half of the Ag2–Ag2 pairs at 4.37 Å and half at 7.50 Å (0.2 μB on only 2/3 of the Ag)", "energy_meV_per_magnetic_atom": 1.2}]}, "structure": {"cell": {"a": 4.366, "c": 31.028}, "sites": [["Rb", "4e", 0, 0, 0.2983], ["Rb", "4e", 0, 0, 0.4313], ["Ag", "2a", 0, 0, 0], ["Ag", "4e", 0, 0, 0.1395], ["F", "4c", 0, 0.5, 0], ["F", "4e", 0, 0, 0.0698], ["F", "4e", 0, 0, 0.2099], ["F", "8g", 0, 0.5, 0.138]], "relaxed_in": "r²SCAN", "starting_structure": "a calculated one from the Alexandria database"}, "ground_state": {"method": "r²SCAN", "program": "dft", "energy_above_hull_meV_per_atom": 2}, "notes_on_the_results": {"notes": ["By their coarse meshes of k-points, the list's energies can be several meV off.", "The polarisation is averaged over about 0.1 eV, and is negative since it favours the minority spin.", "The magnetic order is undecided, since the lowest states are too close to rank with confidence. One of them has opposed spins and no net moment, and the values are for another. Spins are opposed in all of the Ag1–Ag2 pairs at 4.33 Å and in none of the Ag1–Ag1 pairs at 4.37 Å. The pairs that F bridges at over 140° are Ag–F–Ag at 4.33 Å (180°), all opposed; and Ag–F–Ag at 4.37 Å (177 to 180°), all parallel.", "This is the lowest state found from ten collinear starts. The list's distances and energies, per Ag, are from rougher runs with fewer k-points, on the structure relaxed from parallel spins. The order that ends lowest has all of Ag1–Ag2 at 4.32 Å, none of Ag2–Ag2 at 4.37 Å and none at 7.50 Å opposed. The list leaves out further states, from +8.9 up."]}}